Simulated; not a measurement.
{"formula": "Ru5Pt", "space_group": "Amm2", "property": "Mössbauer parameters", "of": {"nucleus": "99Ru"}, "method": {"name": "r²SCAN", "program": "dft", "known_error": "In our tests its isomer shifts missed 11 measured ones by 0.06 mm/s on average, of a range of 1.9."}, "notes": ["The parameters are for atoms at rest. Velocities are for the γ ray of 89.4 keV. The coupling is eQVzz, for the excited level's tabulated quadrupole moment Q of +231 mb (Stone, IAEA, INDC(NDS)-0833, 2021). A site's number counts its element's sites in the structure's order.", "The isomer shift is against Ru metal, from the density at the nucleus by a straight line that is fitted to the measured shifts of 11 sites. Four of those are complex ions, which we calculated in salts of our own choice. We haven't compared this nucleus's calculated couplings with measured ones.", "Spin–orbit coupling is left out, which can move the gradients at and beside Pt. In our tests it moved some heavy elements' by next to nothing, and Bi's in Bi₂Se₃ by over half.", "Where the asymmetry is near 1, the signs and Vzz's axis say little."], "caution": "Some of these results are doubtful; see the notes after them.", "values": {"sites": {"Ru1": {"isomer_shift_mm_per_s": -0.13, "quadrupole_coupling_mm_per_s": -0.13, "Vzz_1e21_V_per_m2": -1.63, "asymmetry": 0.78, "Vzz_axis": "along c"}, "Ru2": {"isomer_shift_mm_per_s": -0.07, "quadrupole_coupling_mm_per_s": 0.08, "Vzz_1e21_V_per_m2": 1.01, "asymmetry": 0.98}, "Ru3": {"isomer_shift_mm_per_s": 0.04, "quadrupole_coupling_mm_per_s": 0.02}, "Ru4": {"isomer_shift_mm_per_s": -0.04, "quadrupole_coupling_mm_per_s": -0.12, "Vzz_1e21_V_per_m2": -1.5, "asymmetry": 0.42, "Vzz_axis": "along a"}, "Ru5": {"isomer_shift_mm_per_s": -0.01, "quadrupole_coupling_mm_per_s": 0.14, "Vzz_1e21_V_per_m2": 1.87, "asymmetry": 0.56, "Vzz_axis": "along c"}}, "mean_isomer_shift_mm_per_s": -0.04}, "structure": {"cell": {"a": 4.304, "b": 2.714, "c": 14.152}, "sites": [["Ru", "2a", 0, 0, 0], ["Ru", "2a", 0, 0, 0.3286], ["Ru", "2a", 0, 0, 0.6647], ["Ru", "2b", 0.5, 0, 0.1122], ["Ru", "2b", 0.5, 0, 0.7707], ["Pt", "2b", 0.5, 0, 0.4414]], "relaxed_in": "r²SCAN", "starting_structure": "a calculated one from the Alexandria database"}, "ground_state": {"method": "r²SCAN", "program": "dft", "energy_above_hull_meV_per_atom": 20, "magnetic_order": "none"}, "notes_on_the_results": {"notes": ["At Ru1, a coarser mesh of k-points changes the quadrupole coupling by 0.01 mm/s.", "At Ru2 the asymmetry is so near 1 that the quadrupole coupling and Vzz have no sign.", "At Ru3, a coarser mesh of k-points changes the quadrupole coupling by 0.01 mm/s.", "So its gradient, in 10²¹ V/m², isn't given as a value: Vzz = +0.21 along c and η = 0.67.", "At Ru4, a coarser mesh of k-points changes the quadrupole coupling by 0.01 mm/s.", "By Löwdin's projections, Ru1's d orbitals hold 7.23 electrons, and dxy + dx²−y² − (dxz + dyz)/2 − dz² is −0.05, with z along the axis of Vzz; Ru4's d orbitals hold 7.18 electrons, and dxy + dx²−y² − (dxz + dyz)/2 − dz² is +0.02, with z along the axis of Vzz; Ru5's d orbitals hold 7.16 electrons, and dxy + dx²−y² − (dxz + dyz)/2 − dz² is 0.00, with z along the axis of Vzz. These counts move charge from anions to cations, so they compare only between sites with like neighbours, and to about 0.03 electron. A positive imbalance makes Vzz more positive, but uneven p orbitals, which aren't counted, often outweigh it."]}, "run_times": {"this_property": ["r²SCAN single point with electric field gradients (6 atoms, 4,680 k-points): 21 s on 16 vCPUs (AMD EPYC).", "r²SCAN single point with electric field gradients (6 atoms, 2,250 k-points): 84 s on 4 vCPUs (Intel Xeon).", "r²SCAN single point (6 atoms, 1,080 k-points): 33 s on 4 vCPUs (AMD EPYC).", "Together these used 13 vCPU-minutes."]}}